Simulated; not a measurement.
{"formula": "SrCo4In6", "space_group": "Fmm2", "property": "relaxed structure and formation energy", "method": {"name": "r²SCAN", "program": "dft", "known_error": "On magnetic metals in our tests, it missed measured formation enthalpies by 0.08 eV per atom and volumes by 2% on average."}, "notes": ["A learned potential took the relaxation's first steps, and DFT finished it. No distortion of lower symmetry was looked for, except any that an order of spins or orbitals brings, so the crystal may be unstable against one.", "The hull is built from a list of measured and predicted phases of these elements, in the same method. Most of those were relaxed by a learned potential and then loosely by DFT, which in a few left the potential's cell as it was.", "In our tests the cohesive energies of 22 transition metals missed by 0.4 eV per atom on average, and a compound carries its elements' errors in proportion.", "The states at the Fermi level are averaged over about 0.1 eV.", "A label such as Co1 counts that element's sites, in the structure's order.", "Our list of phases has no other structure of this formula, so none was compared.", "r²SCAN puts the magnetic metals Cr, Fe and Co too low in energy beside many of their compounds, so one that has been made can seem unstable, most of all where that element is among its competing phases. In our tests, the formation energies of CoSb, Co₂P, Zr₂Co, HfCo₂, FeGe, FeSi and Cr₃Si lay about 0.1 to 0.2 eV per atom above measured ones, but those of Pt's alloys with Cr or Fe (CrPt₃, FePt, FePt₃ and Fe₃Pt) lay about as far below.", "r²SCAN can give a metal moments that are too large, or that the real one lacks, and can choose the wrong order."], "caution": "Some of these results are doubtful; see the notes after them.", "values": {"formation_energy_eV_per_atom": -0.086, "energy_above_hull_meV_per_atom": 103, "cohesive_energy_eV_per_atom": 3.28, "band_gap_eV": 0.0, "states_at_fermi_level_per_eV_per_atom": 0.15, "unenhanced_sommerfeld_coefficient_mJ_per_K2_per_mol_of_atoms": 0.34, "density_g_per_cm3": 7.43, "volume_Å3_per_atom": 20.55, "magnetic_order": "ferromagnetic", "kind_of_order_is_decided_in_this_method": false, "net_moment_μB_per_formula_unit": 6.01, "dimensions_of_bonding": 3, "is_polar": true, "nearest_neighbours_Å": {"Co–Co": 2.36, "Co–In": 2.57, "Sr–In": 3.32}, "neighbours": {"Sr": "12 In at 3.32 to 3.63 Å and 4 Co (2 at 3.50 and 2 at 3.57 Å)", "Co1": "2 Co at 2.36 Å, 6 In at 2.57 to 2.72 Å and 1 Sr at 3.50 Å [1 more Co at 3.01 Å]", "Co2": "3 Co (2 at 2.36 and 1 at 2.58 Å), 6 In at 2.67 to 2.83 Å and 1 Sr at 3.57 Å", "In1": "4 Co (2 at 2.62 and 2 at 2.83 Å), 4 In (2 at 3.20 and 2 at 3.25 Å) and 2 Sr at 3.44 Å", "In2": "4 Co (1 at 2.57, 1 at 2.68 and 2 at 2.80 Å), 6 In (2 at 3.20, 2 at 3.43 and 2 at 3.60 Å) and 2 Sr at 3.32 and 3.63 Å", "In3": "4 Co (1 at 2.67, 2 at 2.72 and 1 at 2.79 Å), 5 In (2 at 3.25 and 3 at 3.43 Å) and 2 Sr at 3.36 and 3.57 Å"}, "lowest_mixture_of_other_formulas": [{"formula": "SrIn6", "space_group": "P4/nbm", "share_of_atoms": 0.636, "formation_energy_eV_per_atom": -0.297, "structure_is_from": "Alexandria"}, {"formula": "Co", "share_of_atoms": 0.364}], "energy_above_that_mixture_meV_per_atom": 103}, "structure": {"cell": {"a": 9.496, "b": 9.967, "c": 9.557}, "sites": [["Sr", "4a", 0, 0, 0], ["Co", "8c", 0, 0.1513, 0.4568], ["Co", "8d", 0.1358, 0, 0.5912], ["In", "8b", 0.25, 0.25, 0.0102], ["In", "8c", 0, 0.2106, 0.7303], ["In", "8d", 0.1806, 0, 0.3029]], "relaxed_in": "r²SCAN", "before_relaxation": {"source": "a calculated one from the Alexandria database", "space_group": "I-42m", "cell": {"a": 6.813, "c": 9.648}, "sites": [["Sr", "2a", 0, 0, 0], ["Co", "8i", 0.1449, 0.1449, 0.4307], ["In", "4c", 0, 0.5, 0], ["In", "8i", 0.1917, 0.1917, 0.7149]]}}, "notes_on_the_results": {"notes": ["Opposed spins lay about as low or lower in the rougher runs, and that order may not have been relaxed in the structure by which parallel spins then gained, so the kind of order isn't decided.", "The crystal's relaxation began in space group I-42m with 11 atoms in the primitive cell, and didn't keep that symmetry.", "The formation energy is relative to fcc Sr (ferromagnetic in r²SCAN, unlike the real metal; the moments lower it by about 8 meV per atom), ferromagnetic fcc Co (lower in r²SCAN than its usual form) and tetragonal In."]}, "run_times": {"relaxation_and_ground_state": ["The learned potential PET-OMat, first guess at the structure, which DFT may not use (11 atoms): 11 s on 4 vCPUs (AMD EPYC).", "r²SCAN single point, 4 runs (11 atoms): from 14 s (192 k-points, light settings) to 3.4 min (192 k-points, spin-polarised, light settings) on 4 vCPUs, summing to 6.0 min.", "r²SCAN single point, 18 runs (spin-polarised): from 15 s (22 atoms, 96 k-points, light settings) to 3.7 min (22 atoms, 192 k-points) on 16 vCPUs, summing to 23 min.", "r²SCAN relaxation, 5 runs (spin-polarised): from 2.0 min (11 atoms, 200 k-points, 7 steps) to 17 min (22 atoms, 108 k-points, 15 steps) on 16 vCPUs, summing to 34 min.", "r²SCAN single point with band energies, 2 runs (11 atoms, 432 k-points, spin-polarised): 61 s (bands at 9 k-points) and 84 s (bands at 171 k-points) on 16 vCPUs (AMD EPYC).", "Together these used 16 vCPU-hours."]}}